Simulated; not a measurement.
{"formula": "BaMgAl2Si", "space_group": "Imm2", "property": "relaxed structure and formation energy", "method": {"name": "r²SCAN", "program": "dft", "known_error": "On alloys and other crystals with few anions or none in our tests, it missed measured formation enthalpies by 0.05 eV per atom and volumes by 1.5% on average. Its competing phases and elements may have used any of our builds. Put on one zero, their energies agreed within 0.13 meV per atom in nine of ten, but about one magnetic run in fifty ended in another state."}, "notes": ["A learned potential took the relaxation's first steps, and DFT finished it. No distortion of lower symmetry was looked for, except any that an order of spins or orbitals brings, so the crystal may be unstable against one.", "The hull is built from a list of measured and predicted phases of these elements, in the same method. Most of those were relaxed by a learned potential and then loosely by DFT, which in a few left the potential's cell as it was.", "The states at the Fermi level are averaged over about 0.1 eV.", "A label such as Al1 counts that element's sites, in the structure's order.", "The formation energy is relative to bcc Ba, hcp Mg, fcc Al and diamond Si.", "Our list of phases has no other structure of this formula, so none was compared."], "structure": {"cell": {"a": 4.601, "b": 4.628, "c": 11.124}, "sites": [["Ba", "2a", 0, 0, 0], ["Mg", "2b", 0, 0.5, 0.2574], ["Al", "2a", 0, 0, 0.6178], ["Al", "2b", 0, 0.5, 0.753], ["Si", "2a", 0, 0, 0.388]], "relaxed_in": "r²SCAN", "before_relaxation": {"source": "a calculated one from the Alexandria database", "space_group": "Imm2", "cell": {"a": 4.603, "b": 4.631, "c": 11.201}, "sites": [["Ba", "2a", 0, 0, 0], ["Mg", "2b", 0, 0.5, 0.2565], ["Al", "2a", 0, 0, 0.6169], ["Al", "2b", 0, 0.5, 0.7532], ["Si", "2a", 0, 0, 0.3872]]}}, "values": {"formation_energy_eV_per_atom": -0.293, "energy_above_hull_meV_per_atom": 48, "cohesive_energy_eV_per_atom": 3.41, "band_gap_eV": 0.0, "states_at_fermi_level_per_eV_per_atom": 0.23, "unenhanced_sommerfeld_coefficient_mJ_per_K2_per_mol_of_atoms": 0.55, "density_g_per_cm3": 3.42, "volume_Å3_per_atom": 23.69, "magnetic_order": "none", "dimensions_of_bonding": 3, "is_polar": true, "nearest_neighbours_Å": {"Al–Si": 2.56, "Mg–Si": 2.73, "Ba–Si": 3.49}, "neighbours": {"Ba": "4 Si at 3.49 Å, 8 Al (4 at 3.52, 2 at 3.59 and 2 at 3.63 Å) and 4 Mg (2 at 3.55 and 2 at 3.68 Å)", "Mg": "2 Si at 2.73 Å, 6 Al (2 at 2.78 and 4 at 3.26 Å) and 4 Ba (2 at 3.55 and 2 at 3.68 Å)", "Al1": "1 Si at 2.56 Å, 2 Al at 2.76 Å, 2 Mg at 2.78 Å and 4 Ba at 3.52 Å", "Al2": "2 Si at 2.75 Å, 2 Al at 2.76 Å, 4 Mg at 3.26 Å and 4 Ba (2 at 3.59 and 2 at 3.63 Å)", "Si": "3 Al (1 at 2.56 and 2 at 2.75 Å), 2 Mg at 2.73 Å and 4 Ba at 3.49 Å"}, "lowest_mixture_of_other_formulas": [{"formula": "BaAl4", "space_group": "I4/mmm", "share_of_atoms": 0.5, "formation_energy_eV_per_atom": -0.28, "structure_is_from": "the Materials Project"}, {"formula": "BaMg2Si2", "space_group": "I4/mmm", "share_of_atoms": 0.5, "formation_energy_eV_per_atom": -0.403, "structure_is_from": "the Materials Project"}], "energy_above_that_mixture_meV_per_atom": 48}, "notes_on_the_results": {"notes": ["No moments survive from a start with parallel spins.", "It has no gap, as the valence and conduction bands overlap, by at least 0.53 eV."]}, "run_times": {"relaxation_and_ground_state": ["The learned potential PET-MAD, first guess at the structure, which DFT may not use (5 atoms): 10 s on 4 vCPUs (Intel Xeon).", "r²SCAN single point, 4 runs (5 atoms): from 8 s (256 k-points, light settings) to 14 s (864 k-points) on 4 vCPUs (AMD EPYC), summing to 43 s.", "r²SCAN relaxation (5 atoms, 320 k-points, 5 steps): 10 s on 4 vCPUs (AMD EPYC).", "r²SCAN single point with band energies, 3 runs (5 atoms, 432 k-points): from 9 s (bands at 48 k-points) to 24 s (bands at 258 k-points) on 4 vCPUs (AMD EPYC), summing to 43 s.", "r²SCAN single point with band energies (5 atoms, 432 k-points, bands at 1,010 k-points): 12 s on 16 vCPUs (AMD EPYC).", "Together these used 10 vCPU-minutes."]}}